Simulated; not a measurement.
{"formula": "PbAs2O4", "space_group": "P2_1/c", "property": "spin–orbit splittings at the band edges", "method": {"name": "r²SCAN with spin–orbit coupling", "program": "dft", "known_error": "In our tests on 11 semiconductors with no atom heavier than tellurium, r²SCAN's split-off energies were typically 5% under the measured ones (in Carrier and Wei, arXiv:cond-mat/0403409), while its gaps are usually too narrow, and its spin splittings have had only one test against measurement (Sakano et al., arXiv:1205.3005)."}, "notes": ["The bands, and so the gap, were made self-consistent with spin–orbit coupling, with no atom moved.", "The crystal has an inversion, which with time reversal keeps every level twofold, so no band's spins are split.", "Coordinates of k are in the reciprocal axes of the conventional cell.", "The remaining notes are on the crystal's structure and ground state.", "The gap in r²SCAN is typically 20 to 30% too narrow, by our tests.", "With spin–orbit coupling a gap in r²SCAN is usually too narrow, so it needn't be nearer the real one than the gap without."], "caution": "Some of these results are doubtful; see the notes after them.", "values": {"r²SCAN_gap_without_the_coupling_eV": 3.31, "r²SCAN_gap_with_the_coupling_eV": 3.13, "valence_top_at": "zone-boundary point k = (0.5, 0, 0)", "conduction_bottom_at": "zone-boundary point k = (0.5, 0, 0)", "valence_spin_splitting_meV": 0, "valence_spin_splitting_coefficient_α_eV_Å": 0, "conduction_spin_splitting_meV": 0, "conduction_spin_splitting_coefficient_α_eV_Å": 0}, "structure": {"cell": {"a": 7.128, "b": 11.976, "c": 6.241, "beta": 113.54}, "sites": [["Pb", "4e", 0.0145, 0.1545, 0.0875], ["As", "4e", 0.293, 0.0843, 0.7062], ["As", "4e", 0.3765, 0.6419, 0.998], ["O", "4e", 0.1834, 0.7274, 0.8104], ["O", "4e", 0.1887, 0.1962, 0.5181], ["O", "4e", 0.2106, 0.5241, 0.9833], ["O", "4e", 0.4445, 0.5907, 0.762]], "relaxed_in": "r²SCAN", "starting_structure": "a measured one from the Crystallography Open Database"}, "ground_state": {"method": "r²SCAN", "program": "dft", "energy_above_hull_meV_per_atom": 0, "magnetic_order": "none"}, "notes_on_the_results": {"notes": ["Without the coupling, the valence edge at the zone-boundary point k = (0.5, 0, 0) has three levels within 295 meV. With it, the second pair of levels there lies 124 meV lower than the first, and the third 288 meV lower. The closest fit to one threefold level has a split-off energy of under 1 meV. That doesn't count as a value, since the fit misses one of the levels by 5.6 meV.", "Without the coupling, the conduction edge isn't a threefold level that lies clear of the other bands, so it gets no split-off energy.", "The remaining notes are on the crystal's structure and ground state.", "The ground state's band edges weren't searched for again with spin–orbit coupling, so its gap with that may be too wide."]}, "run_times": {"this_property": ["r²SCAN+SOC single point with band energies (28 atoms, 18 k-points, with a search for the band edges over many further k-points): 29 s on 16 vCPUs (AMD EPYC)."]}}